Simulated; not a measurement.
{"formula": "Hg3Ga2I2", "space_group": "P2/m", "property": "plasma frequency and Fermi velocity", "method": {"name": "r²SCAN+rVV10", "program": "The DFT code and BoltzTraP2 26.3.1", "known_error": "In our tests on 28 metals, its plasma frequencies missed the measured ones by 13% in the median and were mostly too high, most of all in the magnets Fe and FeSn, at 1.7 and 2.6 times the measured."}, "notes": ["BoltzTraP2 interpolated the bands from 14910 irreducible k-points. The sums over the Fermi surface are at 300 K, without spin–orbit coupling. The plasma frequency is Drude's, unscreened. All electrons are taken to have one mean free path λ, which isn't calculated. Correlations that make electrons heavier are left out."], "caution": "The crystal's structure or ground state is in some doubt; see the notes after the results.", "structure": {"cell": {"a": 5.196, "b": 3.988, "c": 10.892, "beta": 101}, "sites": [["Hg", "1a", 0, 0, 0], ["Hg", "2m", 0.245, 0, 0.4363], ["Ga", "2m", -0.1025, 0, 0.2256], ["I", "2n", 0.4935, 0.5, 0.7909]], "relaxed_in": "r²SCAN+rVV10", "starting_structure": "a calculated one from the Alexandria database"}, "values": {"plasma_frequency_eV": 3.11, "rms_fermi_velocity_1e5_m_per_s": 7.54, "resistivity_times_mean_free_path_1e-16_ohm_m2": 40.6, "lowest_plasma_frequency_eV": 1.48, "highest_plasma_frequency_eV": 4.8, "resistivity_times_mean_free_path_along_best_axis_1e-16_ohm_m2": 18.0, "resistivity_times_mean_free_path_along_worst_axis_1e-16_ohm_m2": 152}, "ground_state": {"method": "r²SCAN+rVV10", "program": "dft", "energy_above_hull_meV_per_atom": 115, "magnetic_order": "none"}, "notes_on_the_results": {"notes": ["The plasma frequency is 4.80 eV at 14° from the normal to the ab plane, 1.97 at 14° from a and 1.48 along b, with a root mean square of 3.11. On their own k-mesh, these sums have 0.21 states per eV and atom at the Fermi level.", "The resistivity times λ is 18.0 × 10⁻¹⁶ Ω m² at 17° from the normal to the ab plane, 84.9 at 17° from a and 152 along b, with a harmonic mean of 40.6.", "The remaining notes are on the crystal's structure and ground state.", "The crystal's relaxation moved far from the starting structure."]}, "run_times": {"this_property": ["r²SCAN+rVV10 single point with band energies, 17 runs (7 atoms, 210 k-points): from 11 s (bands at 270 k-points) to 61 s (bands at 2,485 k-points) on 16 vCPUs (Intel Xeon), summing to 9.6 min.", "BoltzTraP2, band interpolation and Boltzmann transport, 4 runs (7 atoms, 4 bands): from 5 s (98 irreducible k-points) to 24 s (1,899 irreducible k-points) on 4 vCPUs (Intel Xeon), summing to 42 s.", "BoltzTraP2, band interpolation and Boltzmann transport, 2 runs (7 atoms, 4 bands): 56 s (5,263 irreducible k-points) and 6.2 min (14,910 irreducible k-points) on 32 vCPUs (AMD EPYC).", "Together these used 6.4 vCPU-hours."]}}